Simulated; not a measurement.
{"formula": "Sc2HfZr4", "space_group": "R3m", "property": "Bader charges", "method": {"name": "r²SCAN, with Bader's analysis of an all-electron density by linearised augmented plane waves (LAPW), on the structure that was relaxed by PAW", "program": "The DFT code, after a first analysis in the DFT code", "known_error": "LAPW is used since a first analysis by PAW showed a very flat density between the atoms. There a small change of the density can create, remove or multiply the electrons outside the atoms, and the DFT code warns that even a small error or strain can change an atom's charge by over 1 e. We give no figure for LAPW's own error, and these values are for one functional, one volume and one k-mesh, and for its default basis. A larger basis can still change or remove a faint maximum."}, "notes": ["Sites are numbered by element in the order of the structure's list, and are given only where an element's atoms differ by 0.05 e or more.", "A Bader charge is not an oxidation state: in a salt it's usually smaller, and in an alloy it also counts how the atoms share the space.", "Our own script averages the atoms' charges, and gives any maximum of the density on a bond between two like atoms of a non-metal or metalloid to those atoms.", "Electrons between the atoms, as in an electride, count as an atom's unless the density has a maximum there.", "The values leave out spin–orbit coupling."], "caution": "The crystal's structure or ground state is in some doubt; see the notes after the results.", "structure": {"cell": {"a": 3.251, "c": 54.227}, "sites": [["Sc", "3a", 0, 0, 0], ["Sc", "3a", 0, 0, 0.0957], ["Hf", "3a", 0, 0, 0.1913], ["Zr", "3a", 0, 0, 0.2851], ["Zr", "3a", 0, 0, 0.3806], ["Zr", "3a", 0, 0, 0.8119], ["Zr", "3a", 0, 0, 0.9046]], "relaxed_in": "r²SCAN", "starting_structure": "a calculated one from the Alexandria database"}, "values": {"mean_charges_e": {"Sc": 0.99, "Hf": -0.17, "Zr": -0.42}, "charges_of_unlike_sites_e": {"Zr1": -0.42, "Zr2": -1.1, "Zr3": -0.31, "Zr4": 0.16}, "mean_basin_volumes_Å3": {"Sc": 15.7, "Hf": 24.1, "Zr": 27.3}, "electrons_outside_the_atoms_per_formula_unit": 0.13}, "ground_state": {"method": "r²SCAN", "program": "dft", "energy_above_hull_meV_per_atom": null, "magnetic_order": "ferromagnetic", "kind_of_order_is_decided_in_this_method": false}, "notes_on_the_results": {"notes": ["The density has maxima away from the nuclei, whose 0.13 electrons per formula unit belong to no atom.", "Those maxima are faint: on the way to a nearby nucleus the density falls by at most 0.033%. The charges of a formula unit's atoms add up to the electrons outside the atoms, and so depend on them too.", "A run by PAW on the same build, with a cutoff of 700 eV, has 0.13 electrons per formula unit outside the atoms, and the same charges within 0.01 e.", "The LAPW run was spin-polarised, and its cell of 7 atoms ended with an absolute magnetisation of 0.44 μB, for the first analysis's 0.40. Its warning lost_moment compares with the moments that it began with.", "The remaining notes are on the crystal's structure and ground state.", "The magnetic order is undecided, since the lowest states are too close to rank with confidence. DFT often gives a metal weak moments that the real one lacks, so this one's may not be real."]}, "run_times": {"this_property": ["r²SCAN single point with Bader charges (7 atoms, 625 k-points, spin-polarised): 3.3 min on 4 vCPUs (AMD EPYC).", "r²SCAN all-electron LAPW single point with Bader charges (7 atoms, 625 k-points, spin-polarised): 8.3 min on 4 vCPUs (Intel Xeon).", "r²SCAN single point with Bader charges (7 atoms, 625 k-points, spin-polarised, 700 eV cutoff): 2.7 min on 4 vCPUs (Intel Xeon).", "Together these used 57 vCPU-minutes."]}}